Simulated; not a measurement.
{"formula": "BiInS3", "space_group": "Ama2", "property": "band gap under pressure", "method": {"name": "r²SCAN+rVV10, from cells of slightly less and more volume with the shape and atoms relaxed, at 0 K", "program": "dft", "known_error": "In our tests of r²SCAN on nine mostly stiff crystals without moments, the gap's dE/d ln V was on average 1.0 eV from the measured one and its dE/dP 7 meV per GPa, though a soft crystal's error per GPa can be many times that."}, "notes": ["Its molecules, chains or layers are only weakly bound to one another, so the modulus, and any slope per GPa, is rough.", "The slopes leave out spin–orbit coupling, which can change them."], "caution": "Some of these results are doubtful; see the notes after them.", "values": {"gap_slope_with_pressure_meV_per_GPa": -110, "gap_slope_with_log_volume_eV": 3.11, "least_direct_gap_slope_with_log_volume_eV": null, "hydrostatic_bulk_modulus_GPa": 28.4}, "structure": {"cell": {"a": 3.812, "b": 19.267, "c": 6.848}, "sites": [["Bi", "4b", 0.25, 0.1553, 0], ["In", "4b", 0.25, 0.3554, 0.0147], ["S", "4b", 0.25, 0.0829, 0.3372], ["S", "4b", 0.25, 0.2345, 0.6322], ["S", "4b", 0.25, 0.4224, 0.3378]], "relaxed_in": "r²SCAN+rVV10", "starting_structure": "a calculated one from the Alexandria database"}, "ground_state": {"method": "r²SCAN+rVV10", "program": "dft", "energy_above_hull_meV_per_atom": 69, "band_gap_eV": 1.49, "band_gap_with_spin_orbit_eV": 1.42, "magnetic_order": "none"}, "notes_on_the_results": {"notes": ["With 2% less and more volume (steps of 0.02 in ln V), and the shape and atoms relaxed, the pressure changes by +0.64 and −0.50 GPa, which is a bulk modulus of 28.4 GPa. Each 1% of volume changes a by 0.06%, b by 0.68% and c by 0.27%.", "The r²SCAN+rVV10 gap changes by −68 meV when squeezed and by +57 meV when stretched, so dE/d ln V is 3.11 eV and dE/dP is −109.5 meV per GPa.", "The least direct gap changes by −88 meV when squeezed and by +79 meV when stretched. Those make no single slope. The squeezed side alone gives a dE/d ln V of 4.42 eV and the stretched side 3.95, and neither counts as a result.", "In this method a strain lowers the structure's energy, so it is mechanically unstable, and these results are for it with its symmetry kept.", "The remaining notes are on the crystal's structure and ground state.", "The crystal lies 69 meV per atom above another structure of this formula, one built by analogy with a form of InSbS₃, in space group Pnma.", "Spin–orbit coupling narrows the gap in r²SCAN+rVV10 little, if at all. In our tests on such compounds of Pb, Bi or Po, that gap was typically 20 to 30% narrower than HSE06's, which may itself be too wide."]}, "run_times": {"this_property": ["r²SCAN+rVV10 relaxation in a fixed cell, 8 runs (10 atoms, 144 k-points): from 14 s (3 steps) to 27 s (6 steps) on 16 vCPUs (AMD EPYC), summing to 2.6 min.", "r²SCAN+rVV10 single point with band energies, 3 runs (10 atoms, 36 k-points): from 16 s (bands at 38 k-points) to 17 s (bands at 34 k-points) on 4 vCPUs (AMD EPYC), summing to 50 s.", "Together these used 45 vCPU-minutes."]}}